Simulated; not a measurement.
{"formula": "La4O4Se3", "space_group": "Amm2", "property": "relaxed structure and formation energy", "method": {"name": "r²SCAN", "program": "dft", "known_error": "On oxides and halides in our tests, it missed measured formation enthalpies by 0.07 eV per atom and volumes by 1% on average. Its competing phases and elements may have used any of our builds. Put on one zero, their energies agreed within 0.13 meV per atom in nine of ten, but about one magnetic run in fifty ended in another state."}, "notes": ["A learned potential took the relaxation's first steps, and DFT finished it. No distortion of lower symmetry was looked for, except any that an order of spins or orbitals brings, so the crystal may be unstable against one.", "The hull is built from a list of measured and predicted phases of these elements, in the same method. Most of those were relaxed by a learned potential and then loosely by DFT, which in a few left the potential's cell as it was.", "A label such as La1 counts that element's sites, in the structure's order.", "The formation energy is relative to double hcp La, O₂ molecules and trigonal Se.", "Our list of phases has no other structure of this formula, so none was compared.", "The gap in r²SCAN is typically 20 to 30% too narrow, by our tests."], "values": {"formation_energy_eV_per_atom": -3.128, "energy_above_hull_meV_per_atom": 0, "cohesive_energy_eV_per_atom": 6.28, "band_gap_eV": 1.83, "gap_is_direct": false, "least_direct_gap_eV": 1.86, "density_g_per_cm3": 6.1, "volume_Å3_per_atom": 21.19, "magnetic_order": "none", "dimensions_of_bonding": 3, "is_polar": true, "nearest_neighbours_Å": {"La–O": 2.35, "Se–Se": 2.49}, "neighbours": {"La1": "4 O (2 at 2.35 and 2 at 2.40 Å) and 2 Se at 3.24 Å [5 more Se at 4.11 to 4.13 Å]", "La2 and La3": "4 O at 2.39 to 2.44 Å and 4 Se at 3.21 to 3.34 Å", "O1 and O3": "4 La at 2.35 to 2.41 Å", "O2": "4 La (2 at 2.43 and 2 at 2.44 Å)", "Se1": "2 Se at 3.10 Å and 6 La (2 at 3.24 and 4 at 3.34 Å)", "Se2": "2 Se at 2.49 and 3.10 Å and 4 La (2 at 3.21 and 2 at 3.23 Å)"}, "shortest_distances_of_other_pairs_Å": {"La–La": 3.77}, "lowest_mixture_of_other_formulas": [{"formula": "LaOSe", "space_group": "Cmce", "share_of_atoms": 0.545, "formation_energy_eV_per_atom": -2.838, "structure_is_by_analogy": true}, {"formula": "La2O2Se", "space_group": "P-3m1", "share_of_atoms": 0.455, "formation_energy_eV_per_atom": -3.395, "structure_is_from": "the Materials Project"}], "energy_above_that_mixture_meV_per_atom": -37}, "measured": ["Measured at 298 K: a = 8.579 Å, b = 4.094 Å and c = 13.165 Å (Strobel et al., Inorganic Chemistry, 2008; COD 4305043). The relaxed volume is 0.8% larger. In the measured cell, the relaxed fractional coordinates put every atom within 0.02 Å of its measured place.", "The measured optical gap is about 1.9 eV, at an unstated temperature, by diffuse reflectance, taken here to be of the form with space group Amm2 (Strobel et al., Inorganic Chemistry, 2008).", "Measured: band gap 1.89 eV (diffuse reflectance).", "Measured: density 6.1 g/cm³ (single crystal, X-ray diffraction).", "Measured: density 6.18 g/cm³ (X-ray density).", "Measured: volume 21.02 Å³/atom (298 K, diffraction).", "Measured: volume 21.19 Å³/atom (diffraction)."], "structure": {"cell": {"a": 8.57, "b": 4.107, "c": 13.242}, "sites": [["La", "2a", 0, 0, 0], ["La", "2b", 0.5, 0, 0.0174], ["La", "4c", 0.2368, 0, 0.6844], ["O", "2a", 0, 0, 0.5864], ["O", "2b", 0.5, 0, 0.6148], ["O", "4c", 0.2439, 0, 0.0892], ["Se", "2a", 0, 0, 0.3105], ["Se", "4c", 0.3549, 0, 0.3568]], "relaxed_in": "r²SCAN", "before_relaxation": {"source": "a measured one from the Crystallography Open Database", "space_group": "Amm2", "cell": {"a": 8.579, "b": 4.094, "c": 13.165}, "sites": [["La", "2a", 0, 0, 0], ["La", "2b", 0.5, 0, 0.0181], ["La", "4c", 0.2364, 0, 0.6856], ["O", "2a", 0, 0, 0.5871], ["O", "2b", 0.5, 0, 0.6169], ["O", "4c", 0.2438, 0, 0.0897], ["Se", "2a", 0, 0, 0.3115], ["Se", "4c", 0.3569, 0, 0.3573]]}}, "notes_on_the_results": {"notes": ["Through its 4 O and 2 Se, La1 shares edges with 8 La, and corners with 6 La (La–O/Se–La 127 to 141°). Through its 4 O and 4 Se, La2 shares faces with 2 La, edges with 6 La, and corners with 6 La. Through its 4 O and 4 Se, La3 shares faces with 3 La, edges with 6 La, and corners with 7 La.", "The relaxed crystal is itself among the listed phases, one from the Materials Project, and the Materials Project or the COD lists a sample in its space group.", "No moments survive from a start with parallel spins.", "The band gap is indirect, from a point near k = (0.5, 0.33, 0.92) to the zone-boundary point k = (0.5, 0, 0). The least direct gap lies at the zone-boundary point k = (0.5, 0, 0). Here k is in the reciprocal axes of the conventional cell."]}, "run_times": {"relaxation_and_ground_state": ["r²SCAN single point, 2 runs (11 atoms): 21 s (48 k-points, spin-polarised) and 23 s (162 k-points) on 4 vCPUs (AMD EPYC).", "r²SCAN relaxation (11 atoms, 48 k-points, 5 steps): 19 s on 4 vCPUs (AMD EPYC).", "r²SCAN single point with band energies, 2 runs (11 atoms, 48 k-points): 17 s (bands at 26 k-points) and 34 s (bands at 73 k-points) on 4 vCPUs (AMD EPYC).", "Together these used 7.6 vCPU-minutes."]}}